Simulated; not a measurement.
{"material": "amorphous Ti₀.₈Y₀.₂O₁.₉ on GaN", "family": "amorphous insulators on GaN and silicon carbide", "design": {"channel": "GaN", "host": "Ti", "guest": "Y", "share": 0.2, "nitrogen": 0}, "what": "one periodic stack of amorphous Ti₀.₈Y₀.₂O₁.₉ and GaN(0001), with two interfaces", "formula": "Ga120Ti32Y8H18N120O85", "method": "Quenched from the melt with the learned potential PET-MAD, and partly relaxed in r²SCAN with the channel's inner planes held. The barriers use this stack's line-up, HSE06 edges for the channel, and dielectric-dependent PBE0 edges for the vibrating glass. The channel is two mirrored halves, whose backs are capped with hydrogen and face each other across a gap.", "check_against_measurements": {"summary": "Barriers for holes were compared with 18 photoemission values from three groups, mostly of simple oxides on GaN. A change of insulator within one group's values was 0.63 eV off, against 1.03 eV for predicting no change, but among the metal oxides alone it was hardly better than predicting no change. Barriers for electrons failed the same check (1.6 eV off, no better than no change), and oxynitrides, the interface's own dipole and the other properties are unchecked.", "properties": {"barrier for holes": {"bar": "missed, with an error in a change of 0.63 eV, where 0.5 was allowed and predicting no change gives 1.03", "least_change_taken_as_resolved": "0.65 eV"}}, "failed": {"barrier for electrons": "an error in a change of 1.63 eV, against a bar of 0.50 and 1.60 for predicting no change"}}, "caveats": ["The hybrid's gaps of these glasses can miss those of real films by about 2 eV either way. Silica's is 9.9 eV against a measured 8.9 (Afanas'ev and Stesmans, 2000), and MgO's barriers on GaN are 2.3 eV for holes and 0.1 for electrons, against a measured 1.2 and 2.8 (Supardan and colleagues, 2019)."], "caution": "Some of these results are doubtful; see the notes after them.", "against_photoemission": "This very pair wasn't compared. In the check's TiO₂ on GaN, the insulator's conduction edge over the channel's valence edge is 0.53 eV above one group's measured value, and the barrier for holes is 0.34 eV above one group's measured value. This design may miss by another amount.", "quench_ps": 14.1, "barriers_ev": {"electrons": 0.654, "holes": 1.116}, "r2scan_gap_at_one_k_point_ev": 2.013, "largest_force_left_ev_angstrom": 0.087, "structure_from_learned_potential": {"lattice_angstrom": [[9.567, 5.524, 0.0], [-9.567, 5.524, 0.0], [0.0, 0.0, 46.205]], "sites_fractional": [["Ga", 0.0024, 0.4995, 0.6056], ["Ga", 0.1671, 0.8342, 0.6061], ["Ga", 0.9971, 0.9993, 0.6082], ["Ga", 0.1651, 0.3328, 0.608], ["Ga", 0.3302, 0.6636, 0.6079], ["Ga", 0.3333, 0.168, 0.6081], ["Ga", 0.4973, 0.4966, 0.6086], ["Ga", 0.6625, 0.8261, 0.6095], ["Ga", 0.4954, 0.9951, 0.6083], ["Ga", 0.6687, 0.3328, 0.6075], ["Ga", 0.8347, 0.6667, 0.6072], ["Ga", 0.8337, 0.1667, 0.607], ["N", 0.1672, 0.6668, 0.5925], ["N", 0.333, 0.0017, 0.5934], ["N", 0.165, 0.1655, 0.594], ["N", 0.3314, 0.4981, 0.5936], ["N", 0.4989, 0.8305, 0.5943], ["N", 0.5023, 0.3332, 0.5938], ["N", 0.6657, 0.662, 0.5939], ["N", 0.8278, 0.996, 0.5943], ["N", 0.6638, 0.1627, 0.5942], ["N", 0.8336, 0.4992, 0.5933], ["N", 0.9999, 0.8355, 0.5933], ["N", 0.0005, 0.3325, 0.5926], ["Ga", 0.1673, 0.6667, 0.5508], ["Ga", 0.3337, 0.0007, 0.5513], ["Ga", 0.1665, 0.1665, 0.5516], ["Ga", 0.333, 0.4998, 0.5515], ["Ga", 0.5002, 0.833, 0.5518], ["Ga", 0.5004, 0.3337, 0.5516], ["Ga", 0.6662, 0.6659, 0.5517], ["Ga", 0.8322, 0.9989, 0.5518], ["Ga", 0.6661, 0.1659, 0.5516], ["Ga", 0.8331, 0.4999, 0.5511], ["Ga", 0.0, 0.834, 0.5512], ["Ga", 0.0006, 0.3332, 0.5508], ["N", 0.0, 0.5, 0.5372], ["N", 0.1667, 0.8333, 0.5372], ["N", 0.0, 0.0, 0.5372], ["N", 0.1667, 0.3333, 0.5372], ["N", 0.3333, 0.6667, 0.5372], ["N", 0.3333, 0.1667, 0.5372], ["N", 0.5, 0.5, 0.5372], ["N", 0.6667, 0.8333, 0.5372], ["N", 0.5, 0.0, 0.5372], ["N", 0.6667, 0.3333, 0.5372], ["N", 0.8333, 0.6667, 0.5372], ["N", 0.8333, 0.1667, 0.5372], ["Ga", 0.0, 0.5, 0.4948], ["Ga", 0.1667, 0.8333, 0.4948], ["Ga", 0.0, 0.0, 0.4948], ["Ga", 0.1667, 0.3333, 0.4948], ["Ga", 0.3333, 0.6667, 0.4948], ["Ga", 0.3333, 0.1667, 0.4948], ["Ga", 0.5, 0.5, 0.4948], ["Ga", 0.6667, 0.8333, 0.4948], ["Ga", 0.5, 0.0, 0.4948], ["Ga", 0.6667, 0.3333, 0.4948], ["Ga", 0.8333, 0.6667, 0.4948], ["Ga", 0.8333, 0.1667, 0.4948], ["N", 0.1667, 0.6667, 0.481], ["N", 0.3333, 1.0, 0.481], ["N", 0.1667, 0.1667, 0.481], ["N", 0.3333, 0.5, 0.481], ["N", 0.5, 0.8333, 0.481], ["N", 0.5, 0.3333, 0.481], ["N", 0.6667, 0.6667, 0.481], ["N", 0.8333, 1.0, 0.481], ["N", 0.6667, 0.1667, 0.481], ["N", 0.8333, 0.5, 0.481], ["N", 0.0, 0.8333, 0.481], ["N", 1.0, 0.3333, 0.481], ["Ga", 0.1667, 0.6667, 0.4386], ["Ga", 0.3333, 1.0, 0.4386], ["Ga", 0.1667, 0.1667, 0.4386], ["Ga", 0.3333, 0.5, 0.4386], ["Ga", 0.5, 0.8333, 0.4386], ["Ga", 0.5, 0.3333, 0.4386], ["Ga", 0.6667, 0.6667, 0.4386], ["Ga", 0.8333, 1.0, 0.4386], ["Ga", 0.6667, 0.1667, 0.4386], ["Ga", 0.8333, 0.5, 0.4386], ["Ga", 0.0, 0.8333, 0.4386], ["Ga", 1.0, 0.3333, 0.4386], ["N", 0.0, 0.5, 0.4248], ["N", 0.1667, 0.8333, 0.4248], ["N", 0.0, 0.0, 0.4248], ["N", 0.1667, 0.3333, 0.4248], ["N", 0.3333, 0.6667, 0.4248], ["N", 0.3333, 0.1667, 0.4248], ["N", 0.5, 0.5, 0.4248], ["N", 0.6667, 0.8333, 0.4248], ["N", 0.5, 0.0, 0.4248], ["N", 0.6667, 0.3333, 0.4248], ["N", 0.8333, 0.6667, 0.4248], ["N", 0.8333, 0.1667, 0.4248], ["Ga", 0.0, 0.5, 0.3824], ["Ga", 0.1667, 0.8333, 0.3824], ["Ga", 0.0, 0.0, 0.3824], ["Ga", 0.1667, 0.3333, 0.3824], ["Ga", 0.3333, 0.6667, 0.3824], ["Ga", 0.3333, 0.1667, 0.3824], ["Ga", 0.5, 0.5, 0.3824], ["Ga", 0.6667, 0.8333, 0.3824], ["Ga", 0.5, 0.0, 0.3824], ["Ga", 0.6667, 0.3333, 0.3824], ["Ga", 0.8333, 0.6667, 0.3824], ["Ga", 0.8333, 0.1667, 0.3824], ["N", 0.1667, 0.6667, 0.3685], ["N", 0.3333, 1.0, 0.3685], ["N", 0.1667, 0.1667, 0.3685], ["N", 0.3333, 0.5, 0.3685], ["N", 0.5, 0.8333, 0.3685], ["N", 0.5, 0.3333, 0.3685], ["N", 0.6667, 0.6667, 0.3685], ["N", 0.8333, 1.0, 0.3685], ["N", 0.6667, 0.1667, 0.3685], ["N", 0.8333, 0.5, 0.3685], ["N", 0.0, 0.8333, 0.3685], ["N", 1.0, 0.3333, 0.3685], ["H", 0.3333, 1.0, 0.3465], ["H", 0.1667, 0.1667, 0.3465], ["H", 0.3333, 0.5, 0.3465], ["H", 0.5, 0.8333, 0.3465], ["H", 0.6667, 0.6667, 0.3465], ["H", 0.6667, 0.1667, 0.3465], ["H", 0.8333, 0.5, 0.3465], ["H", 0.0, 0.8333, 0.3465], ["H", 1.0, 0.3333, 0.3465], ["Ga", 0.0034, 0.5017, 0.0007], ["Ga", 0.1648, 0.8317, 0.0006], ["Ga", 0.0011, 0.9999, 0.9992], ["Ga", 0.1668, 0.3305, 0.0036], ["Ga", 0.3329, 0.6683, 0.9994], ["Ga", 0.3329, 0.1684, 0.0007], ["Ga", 0.5026, 0.5003, 0.0012], ["Ga", 0.6627, 0.8282, 0.9972], ["Ga", 0.5056, 0.0009, 0.9995], ["Ga", 0.6627, 0.3311, 0.9989], ["Ga", 0.8351, 0.6687, 0.0006], ["Ga", 0.8341, 0.1709, 0.9989], ["N", 0.1685, 0.668, 0.0146], ["N", 0.3355, 0.0, 0.0121], ["N", 0.1653, 0.1627, 0.0153], ["N", 0.335, 0.5022, 0.0132], ["N", 0.5012, 0.8317, 0.0135], ["N", 0.499, 0.3326, 0.0148], ["N", 0.6688, 0.6689, 0.014], ["N", 0.8305, 0.9987, 0.0109], ["N", 0.668, 0.1688, 0.0136], ["N", 0.8328, 0.499, 0.0122], ["N", 0.9999, 0.8344, 0.0144], ["N", 0.0002, 0.3344, 0.0151], ["Ga", 0.1672, 0.6668, 0.0565], ["Ga", 0.3341, 0.0, 0.0556], ["Ga", 0.1664, 0.1653, 0.0569], ["Ga", 0.3341, 0.5012, 0.0562], ["Ga", 0.5007, 0.833, 0.0557], ["Ga", 0.5002, 0.3332, 0.0565], ["Ga", 0.6672, 0.6678, 0.0561], ["Ga", 0.8326, 0.9996, 0.0549], ["Ga", 0.6671, 0.1672, 0.0558], ["Ga", 0.8329, 0.4995, 0.0556], ["Ga", 0.0, 0.8337, 0.0563], ["Ga", 0.9993, 0.3333, 0.0567], ["N", 0.0, 0.5, 0.0701], ["N", 0.1667, 0.8333, 0.0701], ["N", 0.0, 0.0, 0.0701], ["N", 0.1667, 0.3333, 0.0701], ["N", 0.3333, 0.6667, 0.0701], ["N", 0.3333, 0.1667, 0.0701], ["N", 0.5, 0.5, 0.0701], ["N", 0.6667, 0.8333, 0.0701], ["N", 0.5, 0.0, 0.0701], ["N", 0.6667, 0.3333, 0.0701], ["N", 0.8333, 0.6667, 0.0701], ["N", 0.8333, 0.1667, 0.0701], ["Ga", 0.0, 0.5, 0.1124], ["Ga", 0.1667, 0.8333, 0.1124], ["Ga", 0.0, 0.0, 0.1124], ["Ga", 0.1667, 0.3333, 0.1124], ["Ga", 0.3333, 0.6667, 0.1124], ["Ga", 0.3333, 0.1667, 0.1124], ["Ga", 0.5, 0.5, 0.1124], ["Ga", 0.6667, 0.8333, 0.1124], ["Ga", 0.5, 0.0, 0.1124], ["Ga", 0.6667, 0.3333, 0.1124], ["Ga", 0.8333, 0.6667, 0.1124], ["Ga", 0.8333, 0.1667, 0.1124], ["N", 0.1667, 0.6667, 0.1263], ["N", 0.3333, 1.0, 0.1263], ["N", 0.1667, 0.1667, 0.1263], ["N", 0.3333, 0.5, 0.1263], ["N", 0.5, 0.8333, 0.1263], ["N", 0.5, 0.3333, 0.1263], ["N", 0.6667, 0.6667, 0.1263], ["N", 0.8333, 1.0, 0.1263], ["N", 0.6667, 0.1667, 0.1263], ["N", 0.8333, 0.5, 0.1263], ["N", 0.0, 0.8333, 0.1263], ["N", 1.0, 0.3333, 0.1263], ["Ga", 0.1667, 0.6667, 0.1686], ["Ga", 0.3333, 1.0, 0.1686], ["Ga", 0.1667, 0.1667, 0.1686], ["Ga", 0.3333, 0.5, 0.1686], ["Ga", 0.5, 0.8333, 0.1686], ["Ga", 0.5, 0.3333, 0.1686], ["Ga", 0.6667, 0.6667, 0.1686], ["Ga", 0.8333, 1.0, 0.1686], ["Ga", 0.6667, 0.1667, 0.1686], ["Ga", 0.8333, 0.5, 0.1686], ["Ga", 0.0, 0.8333, 0.1686], ["Ga", 1.0, 0.3333, 0.1686], ["N", 0.0, 0.5, 0.1825], ["N", 0.1667, 0.8333, 0.1825], ["N", 0.0, 0.0, 0.1825], ["N", 0.1667, 0.3333, 0.1825], ["N", 0.3333, 0.6667, 0.1825], ["N", 0.3333, 0.1667, 0.1825], ["N", 0.5, 0.5, 0.1825], ["N", 0.6667, 0.8333, 0.1825], ["N", 0.5, 0.0, 0.1825], ["N", 0.6667, 0.3333, 0.1825], ["N", 0.8333, 0.6667, 0.1825], ["N", 0.8333, 0.1667, 0.1825], ["Ga", 0.0, 0.5, 0.2248], ["Ga", 0.1667, 0.8333, 0.2248], ["Ga", 0.0, 0.0, 0.2248], ["Ga", 0.1667, 0.3333, 0.2248], ["Ga", 0.3333, 0.6667, 0.2248], ["Ga", 0.3333, 0.1667, 0.2248], ["Ga", 0.5, 0.5, 0.2248], ["Ga", 0.6667, 0.8333, 0.2248], ["Ga", 0.5, 0.0, 0.2248], ["Ga", 0.6667, 0.3333, 0.2248], ["Ga", 0.8333, 0.6667, 0.2248], ["Ga", 0.8333, 0.1667, 0.2248], ["N", 0.1667, 0.6667, 0.2387], ["N", 0.3333, 1.0, 0.2387], ["N", 0.1667, 0.1667, 0.2387], ["N", 0.3333, 0.5, 0.2387], ["N", 0.5, 0.8333, 0.2387], ["N", 0.5, 0.3333, 0.2387], ["N", 0.6667, 0.6667, 0.2387], ["N", 0.8333, 1.0, 0.2387], ["N", 0.6667, 0.1667, 0.2387], ["N", 0.8333, 0.5, 0.2387], ["N", 0.0, 0.8333, 0.2387], ["N", 1.0, 0.3333, 0.2387], ["H", 0.3333, 1.0, 0.2608], ["H", 0.1667, 0.1667, 0.2608], ["H", 0.3333, 0.5, 0.2608], ["H", 0.5, 0.8333, 0.2608], ["H", 0.6667, 0.6667, 0.2608], ["H", 0.6667, 0.1667, 0.2608], ["H", 0.8333, 0.5, 0.2608], ["H", 0.0, 0.8333, 0.2608], ["H", 1.0, 0.3333, 0.2608], ["O", 0.1545, 0.4935, 0.9163], ["Ti", 0.0264, 0.3335, 0.9436], ["Y", 0.1813, 0.6379, 0.7822], ["O", 0.7683, 0.9644, 0.7951], ["Ti", 0.2528, 0.5708, 0.8482], ["O", 0.3347, 0.6972, 0.9589], ["O", 0.4656, 0.4805, 0.6479], ["O", 0.9514, 0.1398, 0.7451], ["O", 0.6388, 0.994, 0.7399], ["O", 0.6896, 0.3234, 0.6479], ["O", 0.3934, 0.8335, 0.767], ["O", 0.0487, 0.7001, 0.9139], ["O", 0.0501, 0.2177, 0.9145], ["Ti", 0.6476, 0.437, 0.8171], ["Ti", 0.0165, 0.8246, 0.9337], ["O", 0.4992, 0.0264, 0.8721], ["Ti", 0.0049, 0.1588, 0.6712], ["O", 0.4471, 0.1927, 0.907], ["Ti", 0.1402, 0.7584, 0.8467], ["Y", 0.1591, 0.4973, 0.6831], ["O", 0.511, 0.875, 0.8276], ["Ti", 0.6785, 0.6524, 0.9385], ["O", 0.831, 0.7631, 0.9079], ["O", 0.0296, 0.9997, 0.9593], ["O", 0.8271, 0.2804, 0.7489], ["O", 0.0973, 0.523, 0.7373], ["O", 0.8157, 0.5577, 0.7421], ["Ti", 0.4923, 0.848, 0.938], ["O", 0.5538, 0.1887, 0.7395], ["O", 0.5524, 0.713, 0.7815], ["Ti", 0.4184, 0.5101, 0.7889], ["Ti", 0.8228, 0.7438, 0.867], ["Ti", 0.8833, 0.9723, 0.7641], ["O", 0.9709, 0.9427, 0.8486], ["O", 0.9756, 0.005, 0.648], ["O", 0.5353, 0.5042, 0.9619], ["O", 0.6339, 0.6496, 0.6972], ["O", 0.4612, 0.7725, 0.6926], ["O", 0.087, 0.5803, 0.828], ["Ti", 0.3471, 0.0069, 0.8963], ["Ti", 0.6702, 0.2506, 0.774], ["Ti", 0.5047, 0.6407, 0.6745], ["O", 0.5434, 0.305, 0.7863], ["O", 0.2469, 0.9646, 0.862], ["O", 0.1013, 0.3989, 0.8612], ["Ti", 0.9824, 0.6271, 0.7254], ["Y", 0.4785, 0.4009, 0.8716], ["Ti", 0.0171, 0.6763, 0.6656], ["O", 0.3334, 0.8581, 0.9197], ["O", 0.1263, 0.7943, 0.9615], ["O", 0.8634, 0.2211, 0.9602], ["O", 0.3585, 0.524, 0.8734], ["O", 0.3229, 0.66, 0.6479], ["O", 0.1562, 0.3228, 0.6485], ["O", 0.3262, 0.1964, 0.9608], ["O", 0.3157, 0.329, 0.9163], ["Y", 0.3933, 0.2722, 0.7474], ["Y", 0.5008, 0.1641, 0.6762], ["O", 0.4278, 0.2885, 0.7004], ["O", 0.7692, 0.0965, 0.8509], ["Ti", 0.1684, 0.1536, 0.9363], ["O", 0.1667, 0.8135, 0.6457], ["O", 0.7045, 0.1903, 0.6932], ["O", 0.7441, 0.6071, 0.795], ["O", 0.5482, 0.9921, 0.961], ["Y", 0.9377, 0.3293, 0.8285], ["O", 0.8398, 0.0202, 0.6941], ["Ti", 0.0127, 0.339, 0.7507], ["Y", 0.4367, 0.0754, 0.8276], ["Ti", 0.599, 0.9358, 0.865], ["Ti", 0.2, 0.3702, 0.8924], ["O", 0.0032, 0.5036, 0.6461], ["O", 0.5836, 0.0813, 0.7907], ["O", 0.3052, 0.0318, 0.7567], ["O", 0.5317, 0.5001, 0.7551], ["O", 0.8689, 0.2062, 0.6463], ["O", 0.8711, 0.6838, 0.6468], ["Ti", 0.3537, 0.8191, 0.6732], ["Y", 0.8251, 0.8178, 0.68], ["O", 0.4661, 0.9793, 0.6481], ["O", 0.1521, 0.1865, 0.6923], ["O", 0.3949, 0.968, 0.7041], ["O", 0.618, 0.3112, 0.9599], ["O", 0.1463, 0.3002, 0.9641], ["O", 0.2648, 0.7224, 0.8664], ["Ti", 0.4566, 0.9943, 0.7407], ["O", 0.0434, 0.5094, 0.9611], ["O", 0.6273, 0.7815, 0.9558], ["O", 0.2154, 0.8401, 0.8097], ["O", 0.0196, 0.9577, 0.781], ["O", 0.2779, 0.3666, 0.7699], ["O", 0.3151, 0.5811, 0.8104], ["O", 0.9156, 0.4981, 0.6934], ["O", 0.0865, 0.7512, 0.7586], ["Ti", 0.8381, 0.3312, 0.6691], ["O", 0.978, 0.755, 0.6995], ["O", 0.7771, 0.3667, 0.8066], ["O", 0.8357, 0.6923, 0.9599], ["O", 0.7153, 0.8398, 0.8552], ["O", 0.4757, 0.4517, 0.8197], ["O", 0.8003, 0.8184, 0.7429], ["Ti", 0.1397, 0.1082, 0.8382], ["O", 0.556, 0.2897, 0.8447], ["Ti", 0.4975, 0.3297, 0.9379], ["Ti", 0.3244, 0.3205, 0.6735], ["Ti", 0.7855, 0.1178, 0.7178], ["O", 0.6956, 0.572, 0.8547], ["O", 0.9714, 0.7163, 0.8587], ["Ti", 0.1621, 0.9195, 0.7796], ["O", 0.6486, 0.7809, 0.6483], ["O", 0.1776, 0.7003, 0.6916], ["O", 0.0411, 0.3901, 0.787], ["O", 0.9728, 0.2924, 0.697], ["O", 0.3501, 0.1928, 0.6476], ["O", 0.2509, 0.0933, 0.8115], ["O", 0.161, 0.9966, 0.9162], ["Ti", 0.8432, 0.9957, 0.8332], ["Ti", 0.712, 0.6311, 0.7582], ["O", 0.6037, 0.4944, 0.9131], ["Ti", 0.1667, 0.6602, 0.9345], ["Ti", 0.5543, 0.8708, 0.7889], ["O", 0.0137, 0.1646, 0.8244], ["O", 0.2363, 0.2424, 0.8642], ["O", 0.3392, 0.4798, 0.6932], ["O", 0.5757, 0.8686, 0.9021]]}, "structure_after_r2scan": {"lattice_angstrom": [[9.567, 5.524, 0.0], [-9.567, 5.524, 0.0], [0.0, 0.0, 46.205]], "sites_fractional": [["Ga", 0.003, 0.501, 0.6056], ["Ga", 0.1675, 0.8352, 0.6059], ["Ga", 0.998, 0.0012, 0.6081], ["Ga", 0.1658, 0.3342, 0.6078], ["Ga", 0.3307, 0.6652, 0.6077], ["Ga", 0.334, 0.1693, 0.6078], ["Ga", 0.4981, 0.4984, 0.6083], ["Ga", 0.6632, 0.8278, 0.6092], ["Ga", 0.496, 0.9965, 0.6083], ["Ga", 0.6693, 0.3342, 0.6074], ["Ga", 0.8354, 0.6682, 0.6069], ["Ga", 0.8346, 0.1686, 0.6072], ["N", 0.1676, 0.668, 0.5924], ["N", 0.3337, 0.0029, 0.5934], ["N", 0.1658, 0.1671, 0.5941], ["N", 0.3321, 0.4996, 0.5936], ["N", 0.4993, 0.8319, 0.5943], ["N", 0.5031, 0.3348, 0.5938], ["N", 0.6664, 0.6637, 0.5939], ["N", 0.8288, 0.9979, 0.5944], ["N", 0.6648, 0.1642, 0.5943], ["N", 0.8345, 0.5006, 0.5934], ["N", 0.0006, 0.8371, 0.5933], ["N", 0.0012, 0.334, 0.5926], ["Ga", 0.1673, 0.6668, 0.5507], ["Ga", 0.3338, 0.0009, 0.5513], ["Ga", 0.1665, 0.1667, 0.5516], ["Ga", 0.3331, 0.5, 0.5515], ["Ga", 0.5002, 0.8332, 0.5518], ["Ga", 0.5006, 0.3339, 0.5515], ["Ga", 0.6663, 0.6661, 0.5516], ["Ga", 0.8323, 0.9993, 0.5518], ["Ga", 0.6662, 0.166, 0.5516], ["Ga", 0.8332, 0.5001, 0.5511], ["Ga", 0.0001, 0.8343, 0.5511], ["Ga", 0.0007, 0.3334, 0.5508], ["N", 0.0, 0.5, 0.5372], ["N", 0.1667, 0.8333, 0.5372], ["N", 0.0, 0.0, 0.5372], ["N", 0.1667, 0.3333, 0.5372], ["N", 0.3333, 0.6667, 0.5372], ["N", 0.3333, 0.1667, 0.5372], ["N", 0.5, 0.5, 0.5372], ["N", 0.6667, 0.8333, 0.5372], ["N", 0.5, 0.0, 0.5372], ["N", 0.6667, 0.3333, 0.5372], ["N", 0.8333, 0.6667, 0.5372], ["N", 0.8333, 0.1667, 0.5372], ["Ga", 0.0, 0.5, 0.4948], ["Ga", 0.1667, 0.8333, 0.4948], ["Ga", 0.0, 0.0, 0.4948], ["Ga", 0.1667, 0.3333, 0.4948], ["Ga", 0.3333, 0.6667, 0.4948], ["Ga", 0.3333, 0.1667, 0.4948], ["Ga", 0.5, 0.5, 0.4948], ["Ga", 0.6667, 0.8333, 0.4948], ["Ga", 0.5, 0.0, 0.4948], ["Ga", 0.6667, 0.3333, 0.4948], ["Ga", 0.8333, 0.6667, 0.4948], ["Ga", 0.8333, 0.1667, 0.4948], ["N", 0.1667, 0.6667, 0.481], ["N", 0.3333, 1.0, 0.481], ["N", 0.1667, 0.1667, 0.481], ["N", 0.3333, 0.5, 0.481], ["N", 0.5, 0.8333, 0.481], ["N", 0.5, 0.3333, 0.481], ["N", 0.6667, 0.6667, 0.481], ["N", 0.8333, 1.0, 0.481], ["N", 0.6667, 0.1667, 0.481], ["N", 0.8333, 0.5, 0.481], ["N", 0.0, 0.8333, 0.481], ["N", 1.0, 0.3333, 0.481], ["Ga", 0.1667, 0.6667, 0.4386], ["Ga", 0.3333, 1.0, 0.4386], ["Ga", 0.1667, 0.1667, 0.4386], ["Ga", 0.3333, 0.5, 0.4386], ["Ga", 0.5, 0.8333, 0.4386], ["Ga", 0.5, 0.3333, 0.4386], ["Ga", 0.6667, 0.6667, 0.4386], ["Ga", 0.8333, 1.0, 0.4386], ["Ga", 0.6667, 0.1667, 0.4386], ["Ga", 0.8333, 0.5, 0.4386], ["Ga", 0.0, 0.8333, 0.4386], ["Ga", 1.0, 0.3333, 0.4386], ["N", 0.0, 0.5, 0.4248], ["N", 0.1667, 0.8333, 0.4248], ["N", 0.0, 0.0, 0.4248], ["N", 0.1667, 0.3333, 0.4248], ["N", 0.3333, 0.6667, 0.4248], ["N", 0.3333, 0.1667, 0.4248], ["N", 0.5, 0.5, 0.4248], ["N", 0.6667, 0.8333, 0.4248], ["N", 0.5, 0.0, 0.4248], ["N", 0.6667, 0.3333, 0.4248], ["N", 0.8333, 0.6667, 0.4248], ["N", 0.8333, 0.1667, 0.4248], ["Ga", 0.0, 0.5, 0.3824], ["Ga", 0.1667, 0.8333, 0.3824], ["Ga", 0.0, 0.0, 0.3824], ["Ga", 0.1667, 0.3333, 0.3824], ["Ga", 0.3333, 0.6667, 0.3824], ["Ga", 0.3333, 0.1667, 0.3824], ["Ga", 0.5, 0.5, 0.3824], ["Ga", 0.6667, 0.8333, 0.3824], ["Ga", 0.5, 0.0, 0.3824], ["Ga", 0.6667, 0.3333, 0.3824], ["Ga", 0.8333, 0.6667, 0.3824], ["Ga", 0.8333, 0.1667, 0.3824], ["N", 0.1667, 0.6667, 0.3685], ["N", 0.3333, 1.0, 0.3685], ["N", 0.1667, 0.1667, 0.3685], ["N", 0.3333, 0.5, 0.3685], ["N", 0.5, 0.8333, 0.3685], ["N", 0.5, 0.3333, 0.3685], ["N", 0.6667, 0.6667, 0.3685], ["N", 0.8333, 1.0, 0.3685], ["N", 0.6667, 0.1667, 0.3685], ["N", 0.8333, 0.5, 0.3685], ["N", 0.0, 0.8333, 0.3685], ["N", 1.0, 0.3333, 0.3685], ["H", 0.3333, 1.0, 0.3465], ["H", 0.1667, 0.1667, 0.3465], ["H", 0.3333, 0.5, 0.3465], ["H", 0.5, 0.8333, 0.3465], ["H", 0.6667, 0.6667, 0.3465], ["H", 0.6667, 0.1667, 0.3465], ["H", 0.8333, 0.5, 0.3465], ["H", 0.0, 0.8333, 0.3465], ["H", 1.0, 0.3333, 0.3465], ["Ga", 0.0034, 0.5014, 0.0005], ["Ga", 0.1642, 0.8312, 0.0003], ["Ga", 0.0014, 0.0001, 0.999], ["Ga", 0.1665, 0.3307, 0.0033], ["Ga", 0.3332, 0.6686, 0.9992], ["Ga", 0.3331, 0.1692, 0.0004], ["Ga", 0.5027, 0.5004, 0.0009], ["Ga", 0.6627, 0.8282, 0.9972], ["Ga", 0.5054, 0.0009, 0.9992], ["Ga", 0.6625, 0.3312, 0.9986], ["Ga", 0.8349, 0.6688, 0.0003], ["Ga", 0.8339, 0.1708, 0.9987], ["N", 0.1686, 0.6679, 0.0145], ["N", 0.3354, 0.0002, 0.0119], ["N", 0.1655, 0.1631, 0.0151], ["N", 0.3351, 0.5022, 0.0131], ["N", 0.5013, 0.8321, 0.0135], ["N", 0.4993, 0.3331, 0.0147], ["N", 0.6689, 0.6689, 0.014], ["N", 0.8309, 0.9989, 0.0109], ["N", 0.6679, 0.1688, 0.0134], ["N", 0.8329, 0.4992, 0.0121], ["N", 0.9999, 0.8344, 0.0142], ["N", 0.0002, 0.3343, 0.015], ["Ga", 0.1672, 0.6668, 0.0563], ["Ga", 0.334, 0.0001, 0.0554], ["Ga", 0.1664, 0.1654, 0.0568], ["Ga", 0.3341, 0.5012, 0.056], ["Ga", 0.5006, 0.8331, 0.0557], ["Ga", 0.5001, 0.3333, 0.0564], ["Ga", 0.6672, 0.6678, 0.0561], ["Ga", 0.8326, 0.9996, 0.0548], ["Ga", 0.667, 0.1673, 0.0557], ["Ga", 0.8329, 0.4996, 0.0555], ["Ga", 0.9999, 0.8337, 0.0562], ["Ga", 0.9993, 0.3333, 0.0566], ["N", 0.0, 0.5, 0.0701], ["N", 0.1667, 0.8333, 0.0701], ["N", 0.0, 0.0, 0.0701], ["N", 0.1667, 0.3333, 0.0701], ["N", 0.3333, 0.6667, 0.0701], ["N", 0.3333, 0.1667, 0.0701], ["N", 0.5, 0.5, 0.0701], ["N", 0.6667, 0.8333, 0.0701], ["N", 0.5, 0.0, 0.0701], ["N", 0.6667, 0.3333, 0.0701], ["N", 0.8333, 0.6667, 0.0701], ["N", 0.8333, 0.1667, 0.0701], ["Ga", 0.0, 0.5, 0.1124], ["Ga", 0.1667, 0.8333, 0.1124], ["Ga", 0.0, 0.0, 0.1124], ["Ga", 0.1667, 0.3333, 0.1124], ["Ga", 0.3333, 0.6667, 0.1124], ["Ga", 0.3333, 0.1667, 0.1124], ["Ga", 0.5, 0.5, 0.1124], ["Ga", 0.6667, 0.8333, 0.1124], ["Ga", 0.5, 0.0, 0.1124], ["Ga", 0.6667, 0.3333, 0.1124], ["Ga", 0.8333, 0.6667, 0.1124], ["Ga", 0.8333, 0.1667, 0.1124], ["N", 0.1667, 0.6667, 0.1263], ["N", 0.3333, 1.0, 0.1263], ["N", 0.1667, 0.1667, 0.1263], ["N", 0.3333, 0.5, 0.1263], ["N", 0.5, 0.8333, 0.1263], ["N", 0.5, 0.3333, 0.1263], ["N", 0.6667, 0.6667, 0.1263], ["N", 0.8333, 1.0, 0.1263], ["N", 0.6667, 0.1667, 0.1263], ["N", 0.8333, 0.5, 0.1263], ["N", 0.0, 0.8333, 0.1263], ["N", 1.0, 0.3333, 0.1263], ["Ga", 0.1667, 0.6667, 0.1686], ["Ga", 0.3333, 1.0, 0.1686], ["Ga", 0.1667, 0.1667, 0.1686], ["Ga", 0.3333, 0.5, 0.1686], ["Ga", 0.5, 0.8333, 0.1686], ["Ga", 0.5, 0.3333, 0.1686], ["Ga", 0.6667, 0.6667, 0.1686], ["Ga", 0.8333, 1.0, 0.1686], ["Ga", 0.6667, 0.1667, 0.1686], ["Ga", 0.8333, 0.5, 0.1686], ["Ga", 0.0, 0.8333, 0.1686], ["Ga", 1.0, 0.3333, 0.1686], ["N", 0.0, 0.5, 0.1825], ["N", 0.1667, 0.8333, 0.1825], ["N", 0.0, 0.0, 0.1825], ["N", 0.1667, 0.3333, 0.1825], ["N", 0.3333, 0.6667, 0.1825], ["N", 0.3333, 0.1667, 0.1825], ["N", 0.5, 0.5, 0.1825], ["N", 0.6667, 0.8333, 0.1825], ["N", 0.5, 0.0, 0.1825], ["N", 0.6667, 0.3333, 0.1825], ["N", 0.8333, 0.6667, 0.1825], ["N", 0.8333, 0.1667, 0.1825], ["Ga", 0.0, 0.5, 0.2248], ["Ga", 0.1667, 0.8333, 0.2248], ["Ga", 0.0, 0.0, 0.2248], ["Ga", 0.1667, 0.3333, 0.2248], ["Ga", 0.3333, 0.6667, 0.2248], ["Ga", 0.3333, 0.1667, 0.2248], ["Ga", 0.5, 0.5, 0.2248], ["Ga", 0.6667, 0.8333, 0.2248], ["Ga", 0.5, 0.0, 0.2248], ["Ga", 0.6667, 0.3333, 0.2248], ["Ga", 0.8333, 0.6667, 0.2248], ["Ga", 0.8333, 0.1667, 0.2248], ["N", 0.1667, 0.6667, 0.2387], ["N", 0.3333, 1.0, 0.2387], ["N", 0.1667, 0.1667, 0.2387], ["N", 0.3333, 0.5, 0.2387], ["N", 0.5, 0.8333, 0.2387], ["N", 0.5, 0.3333, 0.2387], ["N", 0.6667, 0.6667, 0.2387], ["N", 0.8333, 1.0, 0.2387], ["N", 0.6667, 0.1667, 0.2387], ["N", 0.8333, 0.5, 0.2387], ["N", 0.0, 0.8333, 0.2387], ["N", 1.0, 0.3333, 0.2387], ["H", 0.3333, 1.0, 0.2608], ["H", 0.1667, 0.1667, 0.2608], ["H", 0.3333, 0.5, 0.2608], ["H", 0.5, 0.8333, 0.2608], ["H", 0.6667, 0.6667, 0.2608], ["H", 0.6667, 0.1667, 0.2608], ["H", 0.8333, 0.5, 0.2608], ["H", 0.0, 0.8333, 0.2608], ["H", 1.0, 0.3333, 0.2608], ["O", 0.153, 0.494, 0.9161], ["Ti", 0.025, 0.3323, 0.9433], ["Y", 0.1812, 0.6435, 0.7823], ["O", 0.7709, 0.9721, 0.7952], ["Ti", 0.2523, 0.5722, 0.8482], ["O", 0.3347, 0.6957, 0.9589], ["O", 0.4674, 0.4858, 0.6477], ["O", 0.9497, 0.1444, 0.7454], ["O", 0.6377, 0.9994, 0.7414], ["O", 0.6911, 0.326, 0.6479], ["O", 0.3913, 0.8449, 0.7672], ["O", 0.0489, 0.7009, 0.9136], ["O", 0.0508, 0.217, 0.9145], ["Ti", 0.6508, 0.4454, 0.8163], ["Ti", 0.0159, 0.825, 0.9335], ["O", 0.5044, 0.0313, 0.8736], ["Ti", 0.0074, 0.1637, 0.6712], ["O", 0.4472, 0.1952, 0.907], ["Ti", 0.1416, 0.7618, 0.8467], ["Y", 0.162, 0.5024, 0.6832], ["O", 0.5161, 0.893, 0.8274], ["Ti", 0.6781, 0.6537, 0.9383], ["O", 0.8325, 0.7657, 0.9081], ["O", 0.03, 0.9999, 0.9593], ["O", 0.8266, 0.2864, 0.7481], ["O", 0.0982, 0.5303, 0.7374], ["O", 0.82, 0.561, 0.7424], ["Ti", 0.491, 0.8467, 0.9379], ["O", 0.5552, 0.1979, 0.7386], ["O", 0.5465, 0.7245, 0.782], ["Ti", 0.4227, 0.5205, 0.7888], ["Ti", 0.8238, 0.7492, 0.8669], ["Ti", 0.887, 0.9792, 0.7648], ["O", 0.9745, 0.9536, 0.8492], ["O", 0.9776, 0.0103, 0.6479], ["O", 0.5347, 0.5061, 0.9617], ["O", 0.6381, 0.6561, 0.6969], ["O", 0.461, 0.7755, 0.6924], ["O", 0.0856, 0.5823, 0.8285], ["Ti", 0.3495, 0.0076, 0.897], ["Ti", 0.6721, 0.2619, 0.7731], ["Ti", 0.5073, 0.6461, 0.6745], ["O", 0.5532, 0.3271, 0.784], ["O", 0.251, 0.9637, 0.8629], ["O", 0.1003, 0.3986, 0.8611], ["Ti", 0.9879, 0.635, 0.725], ["Y", 0.4799, 0.4038, 0.8709], ["Ti", 0.0164, 0.6784, 0.6653], ["O", 0.3324, 0.8547, 0.9198], ["O", 0.1254, 0.7926, 0.9614], ["O", 0.8626, 0.2191, 0.9601], ["O", 0.3575, 0.5247, 0.8737], ["O", 0.323, 0.6638, 0.6478], ["O", 0.158, 0.3264, 0.6484], ["O", 0.3275, 0.1991, 0.9608], ["O", 0.3149, 0.3294, 0.9165], ["Y", 0.3995, 0.2877, 0.7462], ["Y", 0.5025, 0.1687, 0.6762], ["O", 0.4315, 0.2953, 0.6995], ["O", 0.7731, 0.1021, 0.8516], ["Ti", 0.1686, 0.1548, 0.936], ["O", 0.1667, 0.8146, 0.6455], ["O", 0.7058, 0.1924, 0.693], ["O", 0.7468, 0.6189, 0.7949], ["O", 0.5462, 0.9922, 0.9606], ["Y", 0.9379, 0.3362, 0.8282], ["O", 0.8405, 0.0247, 0.6941], ["Ti", 0.011, 0.3447, 0.7501], ["Y", 0.439, 0.0736, 0.829], ["Ti", 0.6017, 0.9391, 0.8652], ["Ti", 0.2001, 0.3718, 0.8921], ["O", 0.0046, 0.5062, 0.6462], ["O", 0.5824, 0.0949, 0.7904], ["O", 0.3064, 0.0437, 0.7562], ["O", 0.5354, 0.5173, 0.7542], ["O", 0.8711, 0.2103, 0.6464], ["O", 0.8709, 0.6862, 0.6466], ["Ti", 0.3536, 0.8226, 0.6728], ["Y", 0.8272, 0.8234, 0.6791], ["O", 0.4665, 0.9825, 0.6481], ["O", 0.1549, 0.1924, 0.6923], ["O", 0.3946, 0.9728, 0.704], ["O", 0.619, 0.3145, 0.9597], ["O", 0.1464, 0.3017, 0.9639], ["O", 0.2694, 0.7265, 0.8657], ["Ti", 0.4546, 0.0036, 0.7405], ["O", 0.0421, 0.5072, 0.961], ["O", 0.628, 0.7828, 0.9563], ["O", 0.2156, 0.8423, 0.81], ["O", 0.0234, 0.9648, 0.782], ["O", 0.2832, 0.3764, 0.77], ["O", 0.3134, 0.5852, 0.8107], ["O", 0.9171, 0.5033, 0.6934], ["O", 0.0906, 0.7608, 0.7584], ["Ti", 0.8399, 0.3351, 0.6691], ["O", 0.9786, 0.7594, 0.6992], ["O", 0.7793, 0.3767, 0.8061], ["O", 0.8353, 0.6921, 0.9598], ["O", 0.7163, 0.8439, 0.8549], ["O", 0.4787, 0.4608, 0.8197], ["O", 0.804, 0.8256, 0.7434], ["Ti", 0.1401, 0.1159, 0.8371], ["O", 0.5557, 0.2938, 0.8434], ["Ti", 0.4974, 0.3316, 0.9376], ["Ti", 0.3264, 0.3251, 0.6727], ["Ti", 0.7842, 0.1197, 0.7179], ["O", 0.6979, 0.5772, 0.8549], ["O", 0.9733, 0.7249, 0.8583], ["Ti", 0.1677, 0.9291, 0.7798], ["O", 0.6499, 0.7857, 0.6482], ["O", 0.1771, 0.7041, 0.6917], ["O", 0.0407, 0.3957, 0.7866], ["O", 0.9746, 0.2972, 0.6973], ["O", 0.3516, 0.1962, 0.6473], ["O", 0.255, 0.095, 0.8121], ["O", 0.1618, 0.9971, 0.9165], ["Ti", 0.8452, 0.0024, 0.8333], ["Ti", 0.7191, 0.6378, 0.7575], ["O", 0.6035, 0.4964, 0.913], ["Ti", 0.1649, 0.6592, 0.9347], ["Ti", 0.5568, 0.8855, 0.7875], ["O", 0.0147, 0.1706, 0.823], ["O", 0.2368, 0.2462, 0.8638], ["O", 0.3416, 0.4844, 0.6927], ["O", 0.5739, 0.8647, 0.9021]]}, "definitions": "The barrier for holes is the channel's valence edge less the insulator's, and that for electrons is the insulator's conduction edge less the channel's. By our own rule, the glass's valence edge passes over one filled level for every 20 anions, which in oxides usually puts it 0.2 to 0.7 eV under the highest, and with nitrogen can put it further. Its conduction edge passes over up to as many empty levels that are spread over fewer than ten atoms.", "notes_on_the_results": {"known_limit": "Against 12 measured cases on GaN and SiC, ten of this method's conduction edges were within about 0.8 eV, as often high as low. MgO's was about 3 eV too low, and that of an oxide of Al and Ti 1.5 eV too high. So a change in the barrier for electrons between insulators was no better than predicting none. "}, "run_times": ["r²SCAN and HSE06 on the channel's crystal (4 atoms): 11 s on 16 vCPUs (Intel Xeon).", "melt, quench and vibrations of the glass with PET-MAD, 6 runs (116 atoms): 1,840 to 1,941 s each on 4 vCPUs (AMD EPYC).", "r²SCAN relaxation of the glass in the DFT code, 6 runs (116 atoms): 172 to 366 s each on 16 vCPUs (AMD EPYC).", "levels of the glass in the DFT code, once with HSE06 and twice with dielectric-dependent PBE0, 6 runs (116 atoms): 298 to 775 s each on 16 vCPUs (AMD EPYC, Intel Xeon).", "melt and quench of the insulator on the channel with PET-MAD, 10 runs (293 atoms): 1,028 to 1,683 s each on 16 vCPUs (AMD EPYC).", "r²SCAN relaxation of the stack in the DFT code, 10 runs (383 atoms): 350 to 833 s each on 16 vCPUs (AMD EPYC)."]}